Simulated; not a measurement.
{"property": "XPS core-level shifts at a defect", "host": "silicon", "formula": "Si", "space_group": "Fd-3m", "defect": "In on a site of Si next to S on a site of Si", "symbol": "In_Si–S_Si(+1)", "charge": 1, "series": ["Core-level shifts of In in silicon", "Core-level shifts of S in silicon", "Core-level shifts of the host's atoms around a guest on a site of Si next to S on a site of Si in silicon"], "method": "Every value is calculated by DFT, and not measured, in the plane-wave PAW program VASP 6.6.1. The cell has 216 sites, on a lattice from r²SCAN in our DFT code, with one mean-value k-point, a cutoff of 320 eV and the PAW files In_d, S_GW and Si_GW. The start is the lowest state of this charge in an earlier search of many sites, shapes and spins, in r²SCAN and HSE06. Its relaxation is in the meta-GGA r²SCAN, as a closed shell. That state's bonds, charges and core levels are used to choose at most three atoms, within 5.5 Å of the defect. On that structure, r²SCAN, the screened hybrid HSE06 and the GGA PBEsol give each one's binding energy as the difference of two total energies (ΔSCF), without and with a whole core hole. Its electron leaves the cell, the valence electrons relax, and the atoms and the other core electrons are held. The hole has no spin, and there is no spin–orbit coupling. Such an energy holds a constant of the PAW file, so only its shift is given, from a reference in the same supercell. Our own code aligns each cell with the perfect one by its far atoms' core levels, and takes out the potential of a charged defect's images, as Kumagai and Oba's point charges (Phys. Rev. B 89, 195205) in the crystal's calculated static permittivity. The warm-ups start from neutral atoms' density, which in a charged cell draws a harmless warning from VASP's mixer (BRMIX).", "definitions": "A positive shift is to a higher binding energy. It's that between two peaks of one sample, with one Fermi level, in the limit of few defects. A defect that moves the Fermi level also moves all the peaks together, which isn't counted. A charged defect's own potential is counted, with no screening by free carriers or by a nearby defect of the other sign. The initial-state part is from the Kohn–Sham core level in the ground state, and the screening part is the rest, which is negative where the electrons screen the hole better than at the reference. The final state is the one that an SCF with a closed shell reached, and there are no satellites, widths or intensities. Few atoms lie beside a dilute defect, so a shift doesn't show that its peak could be seen. A small v is a vacancy.", "lab_check": "This method missed its lab check, whose mark was a mean miss of 25%. On 36 shifts of a host's atom with one or two known bonds changed, r²SCAN's mean miss was 0.63 eV, or 56% of the measured shifts' mean size (59% in HSE06 and 52% in PBEsol). Of the 34 that were measured at 0.3 eV or more, it gave 33 the right sign and 1 almost no shift, but it gave the smaller shift of Si–H in silicon the wrong sign. All are lines of O, C, Si, Ge or As, so no metal's line was checked, and none was measured at a lone defect in a bulk crystal. They are of the same bond at a surface, at an interface or in a film, where its strain, screening and charge differ. Our shift was too large in 13 of the 14 where our defect was charged (mostly O–H), and too small in 15 of the 22 where it was neutral. On 6 shifts between two forms of a guest, mostly in heavily doped or implanted samples, r²SCAN's mean miss was 2.55 eV (89%), with every sign right. Most of that miss is from two shifts in SiO₂ between forms of opposite charge, which it made about 2.5 times too large.", "known_error": "In our tests in r²SCAN, a cell about twice as large moved 35 shifts at 16 charged defects by a mean 0.02 eV (1.5% of their mean size) and at most 0.08, and 12 shifts at 6 neutral ones by a mean 0.04 eV (6%) and at most 0.15, at a deep defect in silicon. A cutoff of 600 eV with harder PAW files for the light elements moved 20 shifts by a mean 0.01 eV (0.7%). Like atoms' core levels in the perfect cells differ by up to 0.04 eV, and mostly by under 0.01, so a shift of under 0.1 eV means little. Searching 61 defects again, with three times the random moves, found a lower state at 7 of their 183 stable charges (4%).", "notes": ["With one k-point, atoms that should be alike beside a deep defect in silicon can differ in their places and shifts, and the most shifted of them is the one given. ", "In our tests on a few gas molecules, the frozen core of this PAW file for S made S 2p shifts about 6% larger than all-electron ΔSCF's in PySCF.", "In our tests on a few gas molecules, the frozen core of this PAW file for Si made Si 2p shifts about 10% larger than all-electron ΔSCF's in PySCF with bonds to F or Cl, and about 20% with bonds to O."], "lines": [{"line": "In 3d", "atom": "In1", "which": "the defect's own In", "neighbours_in_r²SCAN": "3 Si at 2.51 Å and 1 S at 2.73 Å", "against": "the line of In_Si(-1) in the same crystal", "shift_eV": {"r²SCAN": 1.3, "HSE06": 1.32, "PBEsol": 1.17}, "agreement_between_methods": "The three methods agree on the sign. They span 0.15 eV, or 12% of their mean size.", "parts_in_r²SCAN_eV": {"initial_state": 1.13, "screening": 0.17}, "alignment_and_images_included_in_r²SCAN_eV": 0.43, "reference_sites_in_r²SCAN": [{"neighbours": "4 Si at 2.52 Å"}]}, {"line": "S 2p", "atom": "S2", "which": "the defect's own S", "neighbours_in_r²SCAN": "3 Si at 2.35 to 2.36 Å and 1 In at 2.73 Å", "against": "the line of S_Si(0) in the same crystal", "note": "With the hole in the reference the far atoms feel only part of the charge that they do of a hole in the perfect crystal (66% in r²SCAN, 72% in HSE06 and 73% in PBEsol). So some charge may have fallen towards that hole, or another final state may lie close by, and this shift is less sure.", "shift_eV": {"r²SCAN": 0.84, "HSE06": 0.89, "PBEsol": 0.73}, "agreement_between_methods": "The three methods agree on the sign. They span 0.16 eV, or 20% of their mean size.", "parts_in_r²SCAN_eV": {"initial_state": 0.57, "screening": 0.27}, "alignment_and_images_included_in_r²SCAN_eV": 0.22, "reference_sites_in_r²SCAN": [{"neighbours": "4 Si at 2.39 to 2.49 Å"}]}, {"line": "Si 2p", "atom": "Si4", "which": "the Si whose bonds the defect changes most, or one of several such, which is on or near a site of its own, 2.4 Å from the nearest part of the defect", "neighbours_in_r²SCAN": "3 Si at 2.35 to 2.37 Å and 1 S at 2.36 Å", "against": "the line of Si in the perfect crystal", "note": "With the hole the lowest empty level lies only 0.11 eV in PBEsol above the highest filled one, at this k-point, and the far atoms feel only part of the charge that they do of a hole in the perfect crystal (66% in PBEsol). So some charge may have fallen towards that hole, or another final state may lie close by, and this shift is less sure.", "shift_eV": {"r²SCAN": 1.28, "HSE06": 1.38, "PBEsol": 1.14}, "agreement_between_methods": "The three methods agree on the sign. They span 0.24 eV, or 19% of their mean size.", "parts_in_r²SCAN_eV": {"initial_state": 1.32, "screening": -0.04}, "alignment_and_images_included_in_r²SCAN_eV": 0.23, "reference_sites_in_r²SCAN": [{"neighbours": "4 Si at 2.36 Å"}]}], "structure_in_r²SCAN": {"shape": "One In lies on a 4-fold site of Si, with 3 Si at 2.51 Å and 1 S at 2.73 Å. One S lies on a 4-fold site of Si, with 3 Si at 2.35 to 2.36 Å and 1 In at 2.73 Å. Those two atoms are 2.73 Å apart.", "largest_force_eV_per_Å": 0.01, "triplet_above_the_closed_shell_at_this_structure_and_k_point_eV": 0.89, "nearest_and_most_shifted_atoms": {"columns": "atom, x, y and z (Å from the defect's middle), and initial-state shift (eV; In 3d, S 2p and Si 2p) from its own site in the perfect crystal, or for one of the defect's own atoms from its reference", "rows": ["In1 -0.789 0.784 0.789 +1.13", "S2 0.789 -0.784 -0.789 +0.57", "Si3 2.076 0.709 -2.075 +1.30", "Si4 2.071 -2.075 0.707 +1.32", "Si5 -0.707 -2.075 -2.071 +1.32", "Si6 0.798 2.159 2.160 -0.15", "Si7 -2.160 2.159 -0.798 -0.15", "Si8 -2.163 -0.803 2.163 -0.14", "Si9 3.408 -0.688 -3.408 +0.37", "Si10 0.689 -3.407 -3.406 +0.38", "Si11 3.407 -3.407 -0.689 +0.38", "Si12 -3.445 0.687 3.445 +0.15", "Si13 -3.445 3.445 0.686 +0.15", "Si14 -0.686 3.445 3.445 +0.15", "Si15 0.624 2.058 -3.375 +0.42", "Si16 3.375 2.058 -0.624 +0.42", "Si17 3.374 -0.624 2.058 +0.42", "Si18 0.622 -3.376 2.059 +0.42", "Si19 -2.059 -3.376 -0.622 +0.42"]}, "references": {"In_Si(-1)": "One In lies on a 4-fold site of Si, with 4 Si at 2.52 Å.", "S_Si(0)": "One S lies on a 4-fold site of Si, with 4 Si at 2.39 to 2.49 Å."}, "primitive_cell_Å": ["0.0000 2.7221 -2.7221", "-2.7221 -2.7221 0.0000", "0.0000 2.7221 2.7221"], "supercell_matrix": [[-3, -6, -3], [-3, 0, 3], [-3, 0, -3]], "nearest_image_Å": 16.3}, "run_times": ["r²SCAN relaxation in VASP, with core levels and a triplet's single point, 3 runs (216 atoms): 613 to 1,654 s each on 16 vCPUs (AMD EPYC, Intel Xeon).", "r²SCAN relaxation of the perfect cell in VASP, with core levels and Bader charges (216 atoms): 466 s on 16 vCPUs (AMD EPYC).", "r²SCAN single point in VASP, and its Bader charges in critic2 (216 atoms): 447 s on 16 vCPUs (Intel Xeon).", "r²SCAN single points without a core hole and with each, in VASP, from a semilocal warm-up, 4 runs (216 atoms): 488 to 2,796 s each on 16 vCPUs (AMD EPYC, Intel Xeon).", "HSE06 single point without a core hole, in VASP, from a semilocal warm-up, 4 runs (216 atoms): 1,220 to 1,667 s each on 16 vCPUs (AMD EPYC).", "HSE06 single point with a core hole, in VASP, from a semilocal warm-up, 6 runs (216 atoms): 796 to 1,435 s each on 16 vCPUs (AMD EPYC).", "PBEsol single points without a core hole and with each, in VASP, from a semilocal warm-up, 4 runs (216 atoms): 215 to 1,902 s each on 16 vCPUs (AMD EPYC, Intel Xeon).", "PBEsol single point without a core hole, in VASP, from a semilocal warm-up (216 atoms): 156 s on 16 vCPUs (AMD EPYC)."]}